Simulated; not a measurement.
{"formula": "CaEuBi", "space_group": "I4/mmm", "property": "relaxed structure and formation energy", "method": {"name": "r²SCAN+rVV10", "program": "dft"}, "notes": ["A learned potential took the relaxation's first steps, and DFT finished it. No distortion of lower symmetry was looked for, except any that an order of spins or orbitals brings, so the crystal may be unstable against one.", "The hull is built from a list of measured and predicted phases of these elements, in the same method. Most of those were relaxed by a learned potential and then loosely by DFT, which in a few left the potential's cell as it was.", "Without spin–orbit coupling, which lowers free atoms of Tl, Pb, Bi and Po, the cohesive energy is too high.", "Our list of phases has no other structure of this formula, so none was compared.", "r²SCAN can make the volume of a compound of divalent Eu 5% too small."], "caution": "Some of these results are doubtful; see the notes after them.", "values": {"formation_energy_eV_per_atom": -0.98, "energy_above_hull_meV_per_atom": 0, "cohesive_energy_eV_per_atom": 3.37, "band_gap_eV": 0.0, "states_at_fermi_level_per_eV_per_atom": 0.21, "unenhanced_sommerfeld_coefficient_mJ_per_K2_per_mol_of_atoms": 0.5, "density_g_per_cm3": 6.56, "volume_Å3_per_atom": 33.86, "magnetic_order": "antiferromagnetic", "kind_of_order_is_decided_in_this_method": true, "net_moment_μB_per_formula_unit": 0.0, "formation_energy_with_spin_orbit_eV_per_atom": -0.957, "band_gap_with_spin_orbit_eV": 0.0, "states_at_fermi_level_with_spin_orbit_per_eV_per_atom": null, "dimensions_of_bonding": 3, "is_polar": false, "nearest_neighbours_Å": {"Eu–Bi": 3.33, "Ca–Bi": 3.35}, "neighbours": {"Ca": "4 Bi at 3.35 Å, 4 Ca at 3.42 Å and 4 Eu at 3.88 Å", "Eu": "5 Bi (1 at 3.33 and 4 at 3.50 Å) and 4 Ca at 3.88 Å", "Bi": "5 Eu (1 at 3.33 and 4 at 3.50 Å) and 4 Ca at 3.35 Å"}, "lowest_mixture_of_other_formulas": [{"formula": "Eu5Bi3", "space_group": "Pnma", "share_of_atoms": 0.533, "formation_energy_eV_per_atom": -1.081, "structure_is_by_analogy": true}, {"formula": "Ca2Bi", "space_group": "I4/mmm", "share_of_atoms": 0.4, "formation_energy_eV_per_atom": -0.938, "structure_is_from": "the Materials Project"}, {"formula": "Ca", "share_of_atoms": 0.067}], "energy_above_that_mixture_meV_per_atom": -28}, "structure": {"cell": {"a": 4.839, "c": 17.357}, "sites": [["Ca", "4c", 0, 0.5, 0], ["Eu", "4e", 0, 0, 0.1746], ["Bi", "4e", 0, 0, 0.3666]], "relaxed_in": "r²SCAN+rVV10", "before_relaxation": {"source": "a calculated one from the Open Quantum Materials Database", "space_group": "I4/mmm", "cell": {"a": 4.852, "c": 17.263}, "sites": [["Ca", "4c", 0, 0.5, 0], ["Eu", "4e", 0, 0, 0.173], ["Bi", "4e", 0, 0, 0.3638]]}}, "notes_on_the_results": {"notes": ["The values with spin–orbit coupling rest on a further run, with no atom moved and the spins started along c. All the others leave it out. In our tests on four compounds of Pb, formation energies lay 0.12 eV per atom below measured enthalpies on average without the coupling, and 0.03 below with it. The states vary steeply with energy near the Fermi level, so their average can be far from the density at that level itself.", "The states at the Fermi level are averaged over about 0.1 eV. Its bands overlap so little that this average may be what gives it most of them, so they and the Sommerfeld coefficient are only rough.", "The formation energy is relative to fcc Ca, distorted bcc Eu (antiferromagnetic in r²SCAN+rVV10) and rhombohedral Bi.", "The Eu₅Bi₃ in the mixture lies 10 meV per atom below a measured form, which is in space group P6_3/mcm (COD 4002407).", "The relaxed crystal is itself among the listed phases, one from OQMD.", "Any gap is under 0.05 eV, as the valence and conduction bands touch or nearly do. r²SCAN puts europium's filled 4f states too high, which often closes a gap. In that functional the crystal's electrons nearly fill whole bands, so the real one may well be a semiconductor.", "With spin–orbit coupling it has no gap, as the valence and conduction bands overlap by at least 0.02 eV. Without it there is none, as they overlap by at least 0.02 eV. The two overlaps come from different k-points, so a change in them needn't all be the coupling's.", "r²SCAN+rVV10 can choose the wrong magnetic order in a metal."], "on_the_method": {"known_error": "On compounds with a large volume per atom in our tests, it missed measured formation enthalpies by 0.06 eV per atom and volumes by 1.7% on average. Its competing phases and elements may have used any of our builds. Put on one zero, their energies agreed within 0.13 meV per atom in nine of ten, but about one magnetic run in fifty ended in another state."}}, "run_times": {"relaxation_and_ground_state": ["The learned potential PET-OMat, first guess at the structure, which DFT may not use (6 atoms): 7 s on 4 vCPUs (AMD EPYC).", "r²SCAN+rVV10 single point, 5 runs (6 atoms, spin-polarised): from 19 s (75 k-points) to 40 s (392 k-points) on 4 vCPUs (Intel Xeon), summing to 2.1 min.", "r²SCAN+rVV10 single point, 7 runs (12 atoms, spin-polarised): from 5 s to 21 s (both of those: 100 k-points, light settings) on 16 vCPUs, summing to 95 s.", "r²SCAN+rVV10 relaxation, 2 runs (spin-polarised): 12 s (12 atoms, 196 k-points, 4 steps) and 32 s (6 atoms, 243 k-points, 5 steps) on 16 vCPUs.", "r²SCAN+rVV10 single point with band energies, 3 runs (12 atoms, 196 k-points, spin-polarised): from 21 s (bands at 197 k-points) to 74 s (bands at 70 k-points) on 16 vCPUs, summing to 1.9 min.", "r²SCAN+rVV10 single point with density of states (12 atoms, 50 k-points, 400-point k-mesh for the density of states, spin-polarised): 31 s on 16 vCPUs (Intel Xeon).", "r²SCAN+rVV10+SOC single point with density of states (12 atoms, 50 k-points, 400-point k-mesh for the density of states): 8.0 min on 16 vCPUs (Intel Xeon).", "r²SCAN+rVV10+SOC single point with band energies (12 atoms, 50 k-points, bands at 12 k-points): 31 s on 16 vCPUs (Intel Xeon).", "Together these used 3.7 vCPU-hours."]}}